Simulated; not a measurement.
{"series": "Capture at the (-1/-2) level of C_Al in α-Al₂O₃, alone and with a neighbouring defect", "what_changes": "the neighbour", "about": "These values are gathered from the members' own records, and the series may have further members that aren't given here. A pair of members is compared in the methods that have both. The methods disagree on it if two put it in opposite orders, each by more than any stated margin, and it's otherwise too close to tell if one is within that margin. Signs are counted likewise. A percentage is null where the mean size is within the margin. Agreement between methods doesn't show that they're right.", "quantities": [{"quantity": "the level above the valence band, in eV", "methods_and_checks": ["DFT, in supercells of 120 to 224 sites, with the screened hybrid HSE06, r²SCAN with 1/ε∞ of exact exchange (DD-r²SCAN), the middle-range hybrid HISS and plain r²SCAN. Each has its own band edges and its own curves, along the line between the two charges' minima. A small v is a vacancy. HSE06's levels passed their lab check, missing 55 measured ones, mostly in Si, Ge and GaN, by 0.13 eV on average (10% of the gap), while HISS's and r²SCAN's failed it. HSE06's differences within a host missed by 0.14 eV, nearly their own mean size, its only three in oxides were about 0.4 eV too shallow, and no gate oxide or silicon nitride was checked."], "members": [{"member": "C_Al–v_Al", "note": "Its own record has further notes. In C_Al–v_Al(-1), C has left its site. In C_Al–v_Al(-2), C has left its site.", "HSE06": 1.71, "DD-r²SCAN": 2.79, "HISS": 2.25, "r²SCAN": 1.15}, {"member": "C_Al–H_i", "note": "-1 is never the stable charge. Its own record has further notes. In C_Al–H_i(-2), C has left its site.", "HSE06": 5.63, "DD-r²SCAN": 6.82, "HISS": 6.36, "r²SCAN": 4.89}, {"member": "C_Al–O_i", "note": "-2 is never the stable charge. Its own record has further notes.", "HSE06": 6.12, "DD-r²SCAN": 7.05, "HISS": 6.77, "r²SCAN": 5.09}, {"member": "C_Al–Mg_Al", "note": "Its own record has further notes. In C_Al–Mg_Al(-1), C has left its site. In C_Al–Mg_Al(-2), C has left its site.", "HSE06": 5.43, "DD-r²SCAN": 6.67, "HISS": 6.2, "r²SCAN": 4.65}, {"member": "C_Al–Si_Al", "note": "Its own record has further notes. In C_Al–Si_Al(-1), Si has left its site. In C_Al–Si_Al(-2), C has left its site.", "HSE06": 5.72, "DD-r²SCAN": 6.95, "HISS": 6.54, "r²SCAN": 4.85}, {"member": "C_Al–Zn_Al", "note": "Its own record has further notes. In C_Al–Zn_Al(-1), C has left its site. In C_Al–Zn_Al(-2), C has left its site.", "HSE06": 5.42, "DD-r²SCAN": 6.66, "HISS": 6.18, "r²SCAN": 4.64}, {"member": "C_Al–La_Al", "note": "Its own record has further notes. In C_Al–La_Al(-1), C has left its site. In C_Al–La_Al(-2), C has left its site.", "HSE06": 5.78, "DD-r²SCAN": 6.67, "HISS": 6.33, "r²SCAN": 4.9}], "agreement": {"margin": 0.03, "all methods": {"on_each_member's_sign": {"agree": 7, "disagree": 0}, "on_each_pair's_order": {"agree": 15, "disagree": 3, "too_close_to_tell": 3}}, "DD-r²SCAN against HSE06": {"on_each_member's_sign": {"agree": 7, "disagree": 0}, "on_each_pair's_order": {"agree": 16, "disagree": 2, "too_close_to_tell": 3}, "mean_difference": 1.11, "mean_absolute_difference_as_percent_of_the_mean_size": 21.8, "mean_absolute_difference_in_changes_between_members_as_percent_of_their_mean_size": 12.8}, "HISS against HSE06": {"on_each_member's_sign": {"agree": 7, "disagree": 0}, "on_each_pair's_order": {"agree": 18, "disagree": 1, "too_close_to_tell": 2}, "mean_difference": 0.689, "mean_absolute_difference_as_percent_of_the_mean_size": 13.5, "mean_absolute_difference_in_changes_between_members_as_percent_of_their_mean_size": 9.8}, "r²SCAN against HSE06": {"on_each_member's_sign": {"agree": 7, "disagree": 0}, "on_each_pair's_order": {"agree": 18, "disagree": 1, "too_close_to_tell": 2}, "mean_difference": -0.806, "mean_absolute_difference_as_percent_of_the_mean_size": 15.7, "mean_absolute_difference_in_changes_between_members_as_percent_of_their_mean_size": 12.5}}}, {"quantity": "the mean of the two charges' relaxation energies, in eV", "methods_and_checks": ["DFT, in supercells of 120 to 224 sites, with the screened hybrid HSE06, r²SCAN with 1/ε∞ of exact exchange (DD-r²SCAN), the middle-range hybrid HISS and plain r²SCAN. Each has its own band edges and its own curves, along the line between the two charges' minima. A small v is a vacancy. These missed their lab check: 20 in HSE06, mostly in GaN, were too large by 0.17 eV on average (53% of their mean), as an offset and not a factor, though changes within a host were good to 28%."], "members": [{"member": "C_Al–v_Al", "note": "Its own record has further notes. In C_Al–v_Al(-1), C has left its site. In C_Al–v_Al(-2), C has left its site.", "HSE06": 1.24, "DD-r²SCAN": 1.58, "HISS": 1.58, "r²SCAN": 0.61}, {"member": "C_Al–H_i", "note": "-1 is never the stable charge. Its own record has further notes. In C_Al–H_i(-2), C has left its site.", "HSE06": 3.21, "DD-r²SCAN": 3.44, "HISS": 3.43, "r²SCAN": 3.1}, {"member": "C_Al–O_i", "note": "-2 is never the stable charge. Its own record has further notes. HSE06's and r²SCAN's rest on an extended curve.", "HSE06": 3.86, "DD-r²SCAN": 3.66, "HISS": 3.66, "r²SCAN": 3.63}, {"member": "C_Al–Mg_Al", "note": "Its own record has further notes. In C_Al–Mg_Al(-1), C has left its site. In C_Al–Mg_Al(-2), C has left its site.", "HSE06": 2.73, "DD-r²SCAN": 2.94, "HISS": 2.92, "r²SCAN": 2.7}, {"member": "C_Al–Si_Al", "note": "Its own record has further notes. In C_Al–Si_Al(-1), Si has left its site. In C_Al–Si_Al(-2), C has left its site.", "HSE06": 2.52, "DD-r²SCAN": 2.61, "HISS": 2.63, "r²SCAN": 2.46}, {"member": "C_Al–Zn_Al", "note": "Its own record has further notes. In C_Al–Zn_Al(-1), C has left its site. In C_Al–Zn_Al(-2), C has left its site.", "HSE06": 2.71, "DD-r²SCAN": 2.92, "HISS": 2.91, "r²SCAN": 2.68}, {"member": "C_Al–La_Al", "note": "Its own record has further notes. In C_Al–La_Al(-1), C has left its site. In C_Al–La_Al(-2), C has left its site.", "HSE06": 1.85, "DD-r²SCAN": 2.04, "HISS": 2.03, "r²SCAN": 1.76}], "agreement": {"margin": 0.03, "all methods": {"on_each_member's_sign": {"agree": 7, "disagree": 0}, "on_each_pair's_order": {"agree": 20, "disagree": 0, "too_close_to_tell": 1}}, "DD-r²SCAN against HSE06": {"on_each_member's_sign": {"agree": 7, "disagree": 0}, "on_each_pair's_order": {"agree": 20, "disagree": 0, "too_close_to_tell": 1}, "mean_difference": 0.153, "mean_absolute_difference_as_percent_of_the_mean_size": 8.1, "mean_absolute_difference_in_changes_between_members_as_percent_of_their_mean_size": 17.8}, "HISS against HSE06": {"on_each_member's_sign": {"agree": 7, "disagree": 0}, "on_each_pair's_order": {"agree": 20, "disagree": 0, "too_close_to_tell": 1}, "mean_difference": 0.149, "mean_absolute_difference_as_percent_of_the_mean_size": 7.9, "mean_absolute_difference_in_changes_between_members_as_percent_of_their_mean_size": 17.2}, "r²SCAN against HSE06": {"on_each_member's_sign": {"agree": 7, "disagree": 0}, "on_each_pair's_order": {"agree": 20, "disagree": 0, "too_close_to_tell": 1}, "mean_difference": -0.169, "mean_absolute_difference_as_percent_of_the_mean_size": 6.5, "mean_absolute_difference_in_changes_between_members_as_percent_of_their_mean_size": 20.9}}}, {"quantity": "the classical barrier to capturing an electron, in eV, where the level is in the gap and the curves give one under 2.5", "methods_and_checks": ["DFT, in supercells of 120 to 224 sites, with the screened hybrid HSE06, r²SCAN with 1/ε∞ of exact exchange (DD-r²SCAN), the middle-range hybrid HISS and plain r²SCAN. Each has its own band edges and its own curves, along the line between the two charges' minima. A small v is a vacancy. These missed their lab check: half of 16 in HSE06 were 0.12 to 2.3 eV where the measured activation energy is under 0.09, so a high one doesn't show that the real capture is slow."], "members": [{"member": "C_Al–v_Al", "note": "Its own record has further notes. In C_Al–v_Al(-1), C has left its site. In C_Al–v_Al(-2), C has left its site. HSE06's is over 2.5."}, {"member": "C_Al–H_i", "note": "-1 is never the stable charge. Its own record has further notes. In C_Al–H_i(-2), C has left its site.", "HSE06": 0.02, "DD-r²SCAN": 0.05, "HISS": 0.01, "r²SCAN": 0.04}, {"member": "C_Al–O_i", "note": "-2 is never the stable charge. Its own record has further notes. HSE06's, DD-r²SCAN's, HISS's and r²SCAN's rest on an extended curve."}, {"member": "C_Al–Mg_Al", "note": "Its own record has further notes. In C_Al–Mg_Al(-1), C has left its site. In C_Al–Mg_Al(-2), C has left its site.", "HSE06": 0.0, "DD-r²SCAN": 0.07, "HISS": 0.03, "r²SCAN": 0.0}, {"member": "C_Al–Si_Al", "note": "Its own record has further notes. In C_Al–Si_Al(-1), Si has left its site. In C_Al–Si_Al(-2), C has left its site.", "HSE06": 0.0, "r²SCAN": 0.0}, {"member": "C_Al–Zn_Al", "note": "Its own record has further notes. In C_Al–Zn_Al(-1), C has left its site. In C_Al–Zn_Al(-2), C has left its site.", "HSE06": 0.0, "DD-r²SCAN": 0.07, "HISS": 0.04, "r²SCAN": 0.0}, {"member": "C_Al–La_Al", "note": "Its own record has further notes. In C_Al–La_Al(-1), C has left its site. In C_Al–La_Al(-2), C has left its site.", "HSE06": 0.04, "r²SCAN": 0.05}]}, {"quantity": "the classical barrier to capturing a hole, in eV, where the level is in the gap and the curves give one under 2.5", "methods_and_checks": ["DFT, in supercells of 120 to 224 sites, with the screened hybrid HSE06, r²SCAN with 1/ε∞ of exact exchange (DD-r²SCAN), the middle-range hybrid HISS and plain r²SCAN. Each has its own band edges and its own curves, along the line between the two charges' minima. A small v is a vacancy. These missed their lab check: half of 16 in HSE06 were 0.12 to 2.3 eV where the measured activation energy is under 0.09, so a high one doesn't show that the real capture is slow."], "members": [{"member": "C_Al–v_Al", "note": "Its own record has further notes. In C_Al–v_Al(-1), C has left its site. In C_Al–v_Al(-2), C has left its site. HSE06's, DD-r²SCAN's and HISS's rest on an extended curve.", "HISS": 0.09}, {"member": "C_Al–H_i", "note": "-1 is never the stable charge. Its own record has further notes. In C_Al–H_i(-2), C has left its site. HSE06's is 0.7 to 1.1, by where the extension begins. DD-r²SCAN's and HISS's rest on an extended curve. In HSE06 the range of the hole's barrier includes an extension from a point at which two orbitals seem to mix, which tends to be too high."}, {"member": "C_Al–O_i", "note": "-2 is never the stable charge. Its own record has further notes. HSE06's is not found, as the level stops moving."}, {"member": "C_Al–Mg_Al", "note": "Its own record has further notes. In C_Al–Mg_Al(-1), C has left its site. In C_Al–Mg_Al(-2), C has left its site. HSE06's and r²SCAN's rest on an extended curve."}, {"member": "C_Al–Si_Al", "note": "Its own record has further notes. In C_Al–Si_Al(-1), Si has left its site. In C_Al–Si_Al(-2), C has left its site. HSE06's is not found, as too few points count. r²SCAN's rests on an extended curve."}, {"member": "C_Al–Zn_Al", "note": "Its own record has further notes. In C_Al–Zn_Al(-1), C has left its site. In C_Al–Zn_Al(-2), C has left its site."}, {"member": "C_Al–La_Al", "note": "Its own record has further notes. In C_Al–La_Al(-1), C has left its site. In C_Al–La_Al(-2), C has left its site. HSE06's is over 2.5."}]}]}